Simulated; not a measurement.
{"formula": "LaNi2Al2", "space_group": "Fddd", "property": "plasma frequency and Fermi velocity", "method": {"name": "r²SCAN", "program": "The DFT code and BoltzTraP2 26.3.1", "known_error": "In our tests on 28 metals, its plasma frequencies missed the measured ones by 13% in the median and were mostly too high, most of all in the magnets Fe and FeSn, at 1.7 and 2.6 times the measured."}, "notes": ["BoltzTraP2 interpolated the bands from 1323 irreducible k-points. The sums over the Fermi surface are at 300 K, without spin–orbit coupling. The plasma frequency is Drude's, unscreened. All electrons are taken to have one mean free path λ, which isn't calculated. Correlations that make electrons heavier are left out."], "structure": {"origin_choice": 2, "cell": {"a": 5.222, "b": 10.713, "c": 12.853}, "sites": [["La", "8a", 0.125, 0.125, 0.125], ["Ni", "16g", 0.125, 0.125, 0.5227], ["Al", "16f", 0.125, 0.4345, 0.125]], "relaxed_in": "r²SCAN", "starting_structure": "a calculated one from the Alexandria database"}, "values": {"plasma_frequency_eV": 3.21, "rms_fermi_velocity_1e5_m_per_s": 3.38, "resistivity_times_mean_free_path_1e-16_ohm_m2": 17.3, "lowest_plasma_frequency_eV": 2.9, "highest_plasma_frequency_eV": 3.65, "resistivity_times_mean_free_path_along_best_axis_1e-16_ohm_m2": 13.9, "resistivity_times_mean_free_path_along_worst_axis_1e-16_ohm_m2": 19.8}, "ground_state": {"method": "r²SCAN", "program": "dft", "energy_above_hull_meV_per_atom": 76, "magnetic_order": "none"}, "notes_on_the_results": {"notes": ["The plasma frequency is 3.65 eV along a, 3.02 along c and 2.90 along b, with a root mean square of 3.21. On their own k-mesh, these sums have 0.62 states per eV and atom at the Fermi level.", "The resistivity times λ is 13.9 × 10⁻¹⁶ Ω m² along a, 19.7 along b and 19.8 along c, with a harmonic mean of 17.3."]}, "run_times": {"this_property": ["r²SCAN single point with band energies, 7 runs (10 atoms, 256 k-points): from 7 s (bands at 90 k-points) to 52 s (bands at 1,323 k-points) on 16 vCPUs, summing to 1.9 min.", "BoltzTraP2, band interpolation and Boltzmann transport, 4 runs (10 atoms, 6 bands): from 3 s (90 irreducible k-points) to 12 s (1,323 irreducible k-points) on 4 vCPUs (AMD EPYC), summing to 23 s.", "Together these used 32 vCPU-minutes."]}}